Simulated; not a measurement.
{"formula": "Ca2PbO4", "space_group": "Pbam", "property": "lattice thermal conductivity", "of": {"temperature_K": 300}, "method": {"name": "the phonons' Boltzmann equation with three-phonon, four-phonon and isotope scattering, and wave-like tunnelling between branches, on forces from r²SCAN", "program": "The DFT code, phono3py 4.13 and FourPhonon 1.3, with our own scripts for the force constants", "known_error": "In our test of r²SCAN near 300 K on 44 crystals that are bonded in three dimensions, it lay typically 13% above single crystals' measured values and 50% above polycrystals', and one in ten was off by a factor of 2."}, "notes": ["The conductivity is a mean over directions, for the perfect lattice as it is at 0 K, whether or not that survives to this temperature.", "The force constants were fitted to the forces in 100 randomly displaced supercells, with Born charges found by perturbation theory with r²SCAN.", "The strongest bonds set the cubic forces' share, which says little of a loosely held atom.", "The carriers' medians are weighted by the heat that each mode carries, and that of the free path needn't be the product of the other two. These medians follow whichever modes still carry the heat, so more scattering can raise them.", "Branches are counted from the lowest at each wavevector.", "The phonons' mesh has 585 wavevectors, and a listed mode's share of the heat is that of all its equivalent wavevectors together. The modes nearest Γ also stand for the longer waves that the mesh misses, so their shares, and those of the lowest frequencies, depend on the mesh.", "Tunnelling between branches is in the conductivity, and is left out of the shares of the heat and of the medians.", "Wavevectors q are in the reciprocal axes of the conventional cell.", "The vibrations are calculated without spin–orbit coupling, which can shift them with such heavy atoms.", "The remaining notes are on the crystal's structure and ground state.", "The gap in r²SCAN is typically 20 to 30% too narrow, by our tests."], "structure": {"cell": {"a": 5.833, "b": 9.781, "c": 3.387}, "sites": [["Ca", "4g", 0.0723, 0.3184, 0], ["Pb", "2b", 0, 0, 0.5], ["O", "4g", 0.2397, 0.0479, 0], ["O", "4h", 0.1399, 0.7995, 0.5]], "relaxed_in": "r²SCAN", "starting_structure": "a measured one from the Crystallography Open Database"}, "values": {"conductivity_W_per_m_K": 7.9, "conductivity_by_axis_W_per_m_K": {"a": 6.0, "b": 6.1, "c": 12}, "isotopically_pure_conductivity_W_per_m_K": 7.9, "conductivity_in_100_nm_grains_W_per_m_K": 5.2, "conductivity_by_axis_within_one_100_nm_grain_W_per_m_K": {"a": 3.8, "b": 3.9, "c": 8.0}, "frequency_below_which_heat_is_carried_in_100_nm_grains_cm-1": {"50%": 97, "90%": 276}, "percent_of_heat_by_the_lowest_three_branches_in_100_nm_grains": 42, "lattice_thermal_diffusivity_mm2_per_s": 3.2, "isochoric_heat_capacity_MJ_per_m3_K": 2.49, "heat_carriers": {"median_free_path_nm": 32, "median_speed_km_per_s": 2.8, "median_lifetime_ps": 10, "percent_of_heat_capacity_that_carries_half_the_heat": 1.2}, "frequency_below_which_heat_is_carried_cm-1": {"50%": 65, "90%": 227}, "percent_of_heat_by_frequency_cm-1": {"0 to 50": 36, "50 to 100": 31, "100 to 150": 12, "150 to 200": 8, "200 to 250": 5, "250 to 300": 3, "300 to 350": 2, "over 350": 4}, "percent_of_heat_by_branch": {"1": 14, "2": 24, "3": 21, "4": 7, "5": 6, "6": 3, "7 to 42": 25}, "modes_that_carry_the_most_heat": [{"branch": 3, "at": "q = (0, 0, 1/13)", "equivalent_wavevectors": 2, "frequency_cm-1": 46, "speed_km_per_s": 5.8, "lifetime_ps": 56, "percent_of_heat": 3.9}, {"branch": 2, "at": "q = (0, 1/5, 0)", "equivalent_wavevectors": 2, "frequency_cm-1": 23, "speed_km_per_s": 3.3, "lifetime_ps": 190, "percent_of_heat": 3.6}, {"branch": 3, "at": "q = (1/9, 0, 0)", "equivalent_wavevectors": 2, "frequency_cm-1": 39, "speed_km_per_s": 6.0, "lifetime_ps": 61, "percent_of_heat": 3.5}, {"branch": 2, "at": "q = (1/9, 0, 1/13)", "equivalent_wavevectors": 4, "frequency_cm-1": 36, "speed_km_per_s": 3.6, "lifetime_ps": 76, "percent_of_heat": 3.1}, {"branch": 2, "at": "q = (0, 0, 1/13)", "equivalent_wavevectors": 2, "frequency_cm-1": 26, "speed_km_per_s": 3.4, "lifetime_ps": 130, "percent_of_heat": 2.9}, {"branch": 2, "at": "q = (1/9, 1/5, 1/13)", "equivalent_wavevectors": 8, "frequency_cm-1": 42, "speed_km_per_s": 3.5, "lifetime_ps": 34, "percent_of_heat": 2.2}, {"branch": 3, "at": "q = (0, 1/5, 1/13)", "equivalent_wavevectors": 4, "frequency_cm-1": 59, "speed_km_per_s": 5.4, "lifetime_ps": 24, "percent_of_heat": 2.1}, {"branch": 3, "at": "q = (1/9, 1/5, 1/13)", "equivalent_wavevectors": 8, "frequency_cm-1": 65, "speed_km_per_s": 4.6, "lifetime_ps": 12, "percent_of_heat": 1.5}], "heat_capacity_weighted_anharmonic_linewidth_percent_of_frequency": 1.9, "cubic_forces_at_classical_thermal_displacements_percent_of_harmonic": 18, "four_phonon_percent_of_heat_carrying_phonons_scattering": 7, "tunnelling_percent_of_conductivity": 5}, "ground_state": {"method": "r²SCAN", "program": "dft", "energy_above_hull_meV_per_atom": 0, "magnetic_order": "none"}, "notes_on_the_results": {"notes": ["The conductivity would be 7% higher without four-phonon scattering, and unchanged in the relaxation-time approximation.", "Our own correction for the longest sound waves, which phono3py's mesh samples poorly, gives 13% of the conductivity.", "The grains' walls are taken to scatter every phonon. The conductivity in grains includes 0.36 W/(m K) of tunnelling, which was calculated again with the walls' scattering added to the modes' widths. The values by axis within one grain include tunnelling.", "Tunnelling isn't calculated again for the mean values without four-phonon scattering and with one isotope of each element, but is held at 0.36 W/(m K).", "By the fitted force constants, the lowest optical mode at Γ is 77 cm⁻¹, moving the atoms mostly along c, with 94% of its kinetic energy on Pb; and the lowest mode of the waves that double the cell, at q = (0, 1/2, 0), is 53 cm⁻¹, moving the atoms mostly along a, with 64% of its kinetic energy on Pb, 20% on Ca and 16% on O. A mode can be low because its atoms are heavy, so these shares needn't show which atom is held most loosely.", "A separate calculation of its harmonic spectrum, by frozen waves, found no imaginary mode at its own wavevectors."]}, "run_times": {"this_property": ["Drawing of randomly displaced supercells: 2 s on 4 vCPUs (AMD EPYC).", "r²SCAN single point, 102 runs: from 9 s (42 atoms, 12 k-points) to 41 s (70 atoms, 24 k-points) on 16 vCPUs (AMD EPYC), summing to 26 min.", "r²SCAN single point, 2 runs (42 atoms, 10 k-points): 27 to 28 s each on 4 vCPUs (AMD EPYC).", "r²SCAN DFPT permittivity and Born charges with their ground state (14 atoms, 72 k-points, further k-points of its own for the field's response): 70 s on 4 vCPUs (Intel Xeon Platinum 8375C).", "phono3py and FourPhonon, phonon Boltzmann transport with three-phonon scattering and randomly sampled four-phonon processes, after a fit of force constants to given forces (14 atoms, 585 three-phonon q-points): 3.6 min on 16 vCPUs (AMD EPYC).", "Together these used 8.1 vCPU-hours."]}}